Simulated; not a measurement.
{"formula": "NaLi5Sn4", "space_group": "R3m", "property": "Mössbauer parameters", "of": {"nucleus": "119Sn"}, "method": {"name": "r²SCAN", "program": "dft", "known_error": "In our tests its isomer shifts missed 27 measured ones by 0.12 mm/s on average, and its splittings were typically a quarter off, and too large for tin(II)."}, "notes": ["The parameters are for atoms at rest. Velocities are for the γ ray of 23.87 keV. The splitting has the sign of eQVzz, for the excited level's tabulated quadrupole moment Q of −132 mb (Stone, IAEA, INDC(NDS)-0833, 2021). A site's number counts its element's sites in the structure's order.", "The isomer shift is against CaSnO₃ or SnO₂, from the density at the nucleus by a straight line that is fitted to the measured shifts of 27 sites. How well it ranks similar crystals hasn't been tested.", "Spin–orbit coupling is left out, which can move the gradients at and beside Sn. In our tests it moved some heavy elements' by next to nothing, and Bi's in Bi₂Se₃ by over half."], "values": {"sites": {"Sn1": {"isomer_shift_mm_per_s": 2.28, "quadrupole_splitting_mm_per_s": 0.92, "Vzz_1e21_V_per_m2": -11.2, "asymmetry": 0, "Vzz_axis": "along c (along its bonds to Li and Sn)"}, "Sn2": {"isomer_shift_mm_per_s": 1.97, "quadrupole_splitting_mm_per_s": -0.79, "Vzz_1e21_V_per_m2": 9.55, "asymmetry": 0, "Vzz_axis": "along c (along its bonds to Li and Sn)"}, "Sn3": {"isomer_shift_mm_per_s": 1.91, "quadrupole_splitting_mm_per_s": -0.81, "Vzz_1e21_V_per_m2": 9.78, "asymmetry": 0, "Vzz_axis": "along c (along its bonds to Li and Sn)"}, "Sn4": {"isomer_shift_mm_per_s": 2.46, "quadrupole_splitting_mm_per_s": 0.43, "Vzz_1e21_V_per_m2": -5.19, "asymmetry": 0, "Vzz_axis": "along c (towards a neighbouring Sn)"}}, "mean_isomer_shift_mm_per_s": 2.16}, "structure": {"cell": {"a": 4.955, "c": 31.44}, "sites": [["Na", "3a", 0, 0, 0], ["Li", "3a", 0, 0, 0.1024], ["Li", "3a", 0, 0, 0.3813], ["Li", "3a", 0, 0, 0.4686], ["Li", "3a", 0, 0, 0.5752], ["Li", "3a", 0, 0, 0.6584], ["Sn", "3a", 0, 0, 0.2018], ["Sn", "3a", 0, 0, 0.2908], ["Sn", "3a", 0, 0, 0.7462], ["Sn", "3a", 0, 0, 0.8378]], "relaxed_in": "r²SCAN", "starting_structure": "a calculated one from the Materials Project"}, "ground_state": {"method": "r²SCAN", "program": "dft", "energy_above_hull_meV_per_atom": 98, "magnetic_order": "none"}, "notes_on_the_results": {"notes": ["By Löwdin's projections, Sn1's valence shell holds 1.49 s and 2.86 p electrons, of which the p orbital along the axis of Vzz holds 0.99 electrons, and the two across it 0.93 each on average; Sn2's valence shell holds 1.54 s and 3.63 p electrons, of which the p orbital along the axis of Vzz holds 0.99 electrons, and the two across it 1.32 each on average; Sn3's valence shell holds 1.54 s and 3.84 p electrons, of which the p orbital along the axis of Vzz holds 1.05 electrons, and the two across it 1.39 each on average. These counts move charge from anions to cations, so they compare only between sites with like neighbours, and to about 0.03 electron. In our tests such counts followed large changes of a gradient, but not always those of about 10%. In a few test crystals an s electron was worth about +3.6 mm/s of shift, and a p electron −0.4."]}, "run_times": {"this_property": ["r²SCAN single point with electric field gradients, 2 runs (10 atoms): 11 s (968 k-points) and 25 s (2,646 k-points) on 16 vCPUs (AMD EPYC).", "r²SCAN single point (10 atoms, 400 k-points): 23 s on 4 vCPUs (AMD EPYC).", "Together these used 11 vCPU-minutes."]}}